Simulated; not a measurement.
{"formula": "K3NpSb2Te6", "space_group": "C2/m", "property": "Mössbauer parameters", "of": {"nucleus": "237Np"}, "method": {"name": "r²SCAN+rVV10", "program": "dft", "known_error": "In our tests its isomer shifts missed 6 measured ones by 6 mm/s on average, of a range of 92."}, "notes": ["The parameters are for atoms at rest. They are calculated with harder PAW data than usual. Velocities are for the γ ray of 59.54 keV. The coupling is eQVzz, for the ground level's tabulated quadrupole moment Q of +3886 mb (Stone, IAEA, INDC(NDS)-0833, 2021).", "The isomer shift is against NpAl₂, from the density at the nucleus by a straight line that is fitted to the measured shifts of 6 sites. So few sites, of which only one is in a metal, make the known error itself unsure. The one of Np(VI) was missed by 16 mm/s when it was left out of the fit. We haven't compared this nucleus's calculated couplings with measured ones.", "Spin–orbit coupling is left out, which can move the gradients at and beside Np, Sb and Te. In our tests it moved some heavy elements' by next to nothing, and Bi's in Bi₂Se₃ by over half.", "The gradients are those of the magnetic state, whose order, uneven filling of the orbitals or slight distortion can give a site a gradient or an asymmetry that the structure's symmetry forbids.", "The remaining notes are on the crystal's structure and ground state.", "A partly filled 5f shell has several states in r²SCAN, and a calculation can end in one that is up to 0.1 eV per atom above the lowest, with another gap and another ranking of the magnetic orders.", "The ground state's moments on neptunium are the spins alone, without the orbital moments that spin–orbit coupling brings. The real moments on neptunium, and their order, may be quite different, or they may vanish.", "With moments on an open 5f shell, the gap in r²SCAN+rVV10 was typically one to two thirds of HSE06's in our tests, both without spin–orbit coupling, which may narrow them.", "With spin–orbit coupling a gap in r²SCAN+rVV10 is usually too narrow, so it needn't be nearer the real one than the gap without.", "r²SCAN+rVV10 can choose the wrong magnetic order, or give one to a crystal that really has none."], "caution": "The crystal's structure or ground state is in some doubt; see the notes after the results.", "values": {"sites": {"Np": {"isomer_shift_mm_per_s": 23, "quadrupole_coupling_mm_per_s": null}}}, "structure": {"cell": {"a": 7.801, "b": 13.513, "c": 8.543, "beta": 107.74}, "sites": [["K", "2a", 0, 0, 0], ["K", "4g", 0, 0.335, 0], ["Np", "2d", 0, 0.5, 0.5], ["Sb", "4h", 0, 0.167, 0.5], ["Te", "4i", 0.23, 0, 0.7115], ["Te", "8j", 0.241, 0.3296, 0.7119]], "relaxed_in": "r²SCAN+rVV10", "starting_structure": "a calculated one from the Alexandria database"}, "ground_state": {"method": "r²SCAN+rVV10", "program": "dft", "energy_above_hull_meV_per_atom": 6, "magnetic_order": "antiferromagnetic"}, "notes_on_the_results": {"notes": ["At Np the calculation gives a quadrupole coupling eQVzz of +7.55 mm/s, from Vzz = +3.86 at 56° to its shortest bond (to Te) and η = 0.06, with Vzz in 10²¹ V/m².", "No quadrupole coupling is given as a value, since the f shell may be partly filled, and this calculation can't be relied on for which of its orbitals are filled.", "No hyperfine field is given, since at Np it usually comes mostly from the 5f electrons' orbital moment, which needs spin–orbit coupling.", "The remaining notes are on the crystal's structure and ground state.", "The spins lie 7.8 Å or more apart and hardly couple, so they would be paramagnetic at all but the lowest temperatures.", "The ground state's band edges weren't searched for again with spin–orbit coupling, so its gap with that may be too wide."]}, "run_times": {"this_property": ["r²SCAN+rVV10 single point with electric field gradients (24 atoms, 48 k-points, spin-polarised, 800 eV cutoff): 11 min on 32 vCPUs (Intel Xeon)."]}}